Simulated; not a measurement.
{"formula": "AuOF", "space_group": "R-3", "property": "point defect", "of": {"defect": "Cl on F's site"}, "method": {"name": "HSE06 supercell at one k-point, with the atoms held where r²SCAN left them after a search in PBEsol, and corrected for its size", "program": "VASP 6.6.1, with our DFT code for the band gap and the permittivities, and pydefect 0.10.1 for the correction", "known_error": "This sort of defect wasn't checked systematically, but donors' levels deeper than 0.1 eV were 0.3 eV from measured ones on average, and anion vacancies' 0.5 eV; it binds localised holes less deeply than our study in r²SCAN, by up to 2 eV in the widest gaps."}, "notes": ["Charges from +2 to −2 were calculated, in a supercell of 72 atoms whose images lie 11.3 Å apart. There, at one mean-value k-point, away from Γ, VASP relaxed 14 defect structures with PBEsol, and then, with r²SCAN, the best at each charge that the defect held. A relaxation stops, often at its first step in the second functional, once it is predicted to gain under 4 meV more in the first or 8 meV in the second, and that gain is counted. One that runs out of steps may have up to 50 meV left. The size correction (after Kumagai and Oba) uses a static permittivity of 4.9 to 5.1 by axis.", "An electron that might trap itself beside it wasn't sought. Only the nearest neighbours are listed, so longer bonds may be left out.", "The remaining notes are on the crystal's structure and ground state.", "In our tests on compounds of Rh, Ir, Pd, Pt or Au with oxygen or a halogen, the gap in r²SCAN was typically 30 to 50% narrower than HSE06's, which may itself be too wide."], "caution": "Some of these results are doubtful; see the notes after them.", "values": {"host_band_gap_eV": 3.23, "stable_charges": [1, 0], "transition_levels": [{"charges": "+1/0", "above_valence_band_eV": 0.09, "below_conduction_band_eV": 3.13}]}, "structure": {"cell": {"a": 13.35, "c": 6.239}, "sites": [["Au", "18f", 0.0537, 0.4658, 0.1795], ["O", "18f", 0.0054, 0.5837, 0.1201], ["F", "18f", 0.0725, 0.2136, 0.7899]], "relaxed_in": "r²SCAN", "starting_structure": "a guess, made by putting other elements into another crystal's structure, and relaxing or resizing it with learned potentials"}, "ground_state": {"method": "r²SCAN", "program": "our DFT code", "energy_above_hull_meV_per_atom": 0, "magnetic_order": "none"}, "notes_on_the_results": {"notes": ["VASP then ran HSE06 on two of the defect's structures and on the perfect cell, with the atoms held. Those are the states that were stable in r²SCAN or might become so, and the hybrid hasn't tested any other charge. The valence-band top is the perfect cell's highest level, moved by r²SCAN's step from its k-point to the true top, and the gap of 3.2 eV is HSE06's by our DFT code. These values leave out spin–orbit coupling, which narrows the ground state's gap by 0.03 eV.", "As the Fermi level rises through the gap, the defect's charge goes from +1 to 0. (+1/0) lies 0.09 eV above the valence-band top and 3.13 eV below the conduction-band bottom. No negative state was found to be stable in the gap.", "Counting from the valence-band top, the study from r²SCAN's energies, in the same gap, has (+1/0) at 0.28 eV. That study's energy at a charge of +1 isn't plain r²SCAN's, whose self-interaction tends to spread a carrier. The trapped hole's energy is taken from its orbital, as calculated in the same structure without that carrier.", "At a charge of 0, it has 1 Au at 2.25 Å, where F had 1 Au at 1.92 Å, and lies 0.5 Å off the site. At a charge of +1, with one unpaired electron and 60% of the atoms' spin on one O and one Cl, it has 1 Au at 2.23 Å, where F had 1 Au at 1.92 Å, and lies 0.6 Å off the site.", "The level (+1/0) lies so near the valence-band top that the charge +1 may not be stable. HSE06 often makes so wide a gap too narrow, by a few tenths of an eV or, in the widest, by over 2 eV, so levels may lie further from one edge or both than is given, and one just inside the true gap may be missed."]}, "run_times": {"this_property": ["Our DFT code, r²SCAN single point (18 atoms, 32 k-points): 9 s on 4 vCPUs (AMD EPYC).", "Our DFT code, HSE06 single point with band energies (18 atoms, 32 k-points, bands at 2 k-points): 71 s on 16 vCPUs (AMD EPYC).", "Our DFT code, r²SCAN single point with band energies (18 atoms, 80 k-points, bands at 4 k-points): 12 s on 4 vCPUs (AMD EPYC).", "Our DFT code, r²SCAN DFPT Γ-point phonons, permittivity and Born charges with their ground state (18 atoms, 54 k-points, further k-points of its own for the field's response): 44 s on 16 vCPUs (AMD EPYC).", "pydefect, finite-size charge corrections, 16 runs: 2 to 6 s each on 4 vCPUs (AMD EPYC), summing to 48 s.", "Its runs, timed or not, include those on the perfect crystal, and the semilocal search for the defect's structures."]}}